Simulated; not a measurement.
{"formula": "Ca2FeRhSn4", "space_group": "Amm2", "property": "orbital make-up of the electronic states", "method": {"name": "r²SCAN, with Löwdin's projections of the states", "program": "our DFT code", "known_error": "In our tests on 61 crystals, our DFT code and VASP agreed within 0.05 eV on a centre and 1 point on a share nine times in ten, but another choice of orbitals often changes a share by 10 to 60% of itself, and typically moves a centre by 0.1 eV, or by 0.3 for an early metal's d and 0.7 for a metal's p."}, "notes": ["Our DFT code projects the states on free atoms' orbitals, made orthogonal by Löwdin's method, and our own script averages over energy, so counts and shares are approximate.", "A shell's centre is the mean energy of the middle 80% of its filled states, over all its element's atoms, and its marks are the means around their 10% and 90% points. Its count includes its share of the bonds, so a formally empty shell has one too.", "Energies are from the Fermi level, and states are counted down to −12 eV, or −17 for Sn 5s and Sn 5p. A shell may have gaps between its marks, so its centre is a mean and needn't be a level. Weight in a distant band can pull a mark far out, and the centre too.", "Densities of states are of both spins, and are converged to about 5%, except beside narrow peaks and in dips. Those at the Fermi level are averaged over about 0.1 eV, so beside a steep edge they take in its tail.", "The rest of the states lies in shells that aren't named, such as most elements' outer s, or in no orbital, as between the atoms. Most metals' empty p shells aren't projected on, so their neighbours' counts and shares take in part of that weight.", "The empty d shell of Ca is projected on for the shares, and not for the counts.", "The d shell of Ca is wide enough to take in part of the neighbours' states, so its weight at the Fermi level can be too high.", "These states are calculated without spin–orbit coupling, which would split Sn 5p.", "The remaining notes are on the crystal's structure and ground state.", "r²SCAN puts the magnetic metals Cr, Fe and Co too low in energy beside many of their compounds, so one that has been made can seem unstable, most of all where that element is among its competing phases.", "A non-collinear magnetic order, of which none was calculated, may be lower.", "r²SCAN can give a metal moments that are too large, or that the real one lacks, and can choose the wrong order."], "structure": {"cell": {"a": 7.537, "b": 4.279, "c": 11.153}, "sites": [["Ca", "2a", 0, 0, 0], ["Ca", "2b", 0.5, 0, 0.1329], ["Fe", "2a", 0, 0, 0.2778], ["Rh", "2b", 0.5, 0, 0.8571], ["Sn", "4c", 0.205, 0, 0.7136], ["Sn", "4c", 0.2975, 0, 0.4244]], "relaxed_in": "r²SCAN", "starting_structure": "a calculated one from the Open Quantum Materials Database"}, "values": {"filled_shells": {"Fe 3d": {"electrons_per_atom": 6.8, "centre_eV": -2.56, "lower_mark_eV": -3.9, "upper_mark_eV": -0.6}, "Rh 4d": {"electrons_per_atom": 8.6, "centre_eV": -2.46, "lower_mark_eV": -4.2, "upper_mark_eV": -1.1}, "Sn 5s": {"electrons_per_atom": 1.5, "centre_eV": -7.56, "lower_mark_eV": -9.7, "upper_mark_eV": -2.8}, "Sn 5p": {"electrons_per_atom": 3.1, "centre_eV": -2.96, "lower_mark_eV": -6.5, "upper_mark_eV": -0.7}}, "states_at_the_fermi_level_per_eV_per_atom": 0.36, "mean_states_per_eV_per_atom_in_ranges_from_the_fermi_level": {"−1.5 to 0 eV": 0.6, "−0.3 to 0 eV": 0.47, "0 to 0.3 eV": 0.34, "0 to 1.5 eV": 0.49}, "shares_at_the_fermi_level_percent": {"Sn 5p": 38, "Fe 3d": 19, "Ca 3d": 16, "Rh 4d": 12, "Sn 5s": 7, "the rest": 8}, "states_at_the_fermi_level_per_eV_per_atom_of_its_element": {"Ca 3d": 0.23, "Fe 3d": 0.54, "Rh 4d": 0.36, "Sn 5s": 0.047, "Sn 5p": 0.27}}, "ground_state": {"method": "r²SCAN", "program": "our DFT code", "energy_above_hull_meV_per_atom": 101, "magnetic_order": "ferromagnetic"}, "notes_on_the_results": {"notes": ["Within 1.5 eV of the Fermi level the density of states, per eV and atom and averaged over about 0.1 eV, is highest (0.90) at the lower end of that range. Within 1.5 eV of the Fermi level it is lowest (0.34) at +0.10 eV."]}, "run_times": {"this_property": ["Our DFT code, r²SCAN single point with density of states, 2 runs (8 atoms, 405 k-points, 2,601-point k-mesh for the density of states, spin-polarised): 2.8 to 6.3 min each on 16 vCPUs.", "Of these, the runs added for the analysis of the shells (methods run: r²SCAN) used 44 vCPU-minutes.", "Of these, the runs added for the analysis of the Fermi level (methods run: r²SCAN) used 1.7 vCPU-hours.", "A calculation may also rest on runs that weren't added for it."]}}